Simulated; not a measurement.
{"material": "amorphous La₀.₈Y₀.₂O₁.₅ on monolayer MoS₂", "family": "amorphous insulators on monolayer channels", "design": {"channel": "MoS2", "host": "La", "guest": "Y", "share": 0.2, "nitrogen": 0}, "what": "one cell of amorphous La₀.₈Y₀.₂O₁.₅", "formula": "La29Y7O54", "method": "Quenched from the melt with the learned potential PET-MAD, which also gave the vibrations, and relaxed with its cell in r²SCAN (our DFT code). The gap with vibrations is from one snapshot, so its difference from the gap at rest is noisy. A gap is at Γ. It passes over one filled level for every 20 anions, and up to as many empty ones that are spread over fewer than ten atoms. The optical permittivity is from r²SCAN in VASP.", "check_against_measurements": {"summary": "This method failed its check, against 20 barriers for holes by photoemission on MoS₂ and WS₂ of one or more layers. A change of insulator was 1.31 eV off (root mean square), where 0.5 was allowed and predicting no change gives 1.28. The values were 1.0 eV off, and the worst, one each of TiO₂ and ZnO, 2.5 eV. Three changes of channel on silica were 0.95 eV off, against 0.57. Six conduction edges by internal photoemission were from 0.4 eV too low to 1.4 eV too high. These figures are from before hydrogen was tethered to the anions in the melt. The channel's gap, which the barrier for electrons subtracts, is unchecked, as are the density, the permittivity and the bonds.", "properties": {}}, "caveats": ["By our own rule, a cell is partly crystallised if its cations' strongest Bragg peak is over half a perfect crystal's. Glassy ones have 0.15 to 0.4 of it, and some lie between.", "The hybrid's gaps of these glasses can miss those of real films by about 2 eV either way. Silica's is 9.9 eV against a measured 8.9 (Afanas'ev and Stesmans, 2000)."], "quench_ps": 13.8, "partly_crystallised": true, "density_g_cm3": 6.246, "optical_permittivity_zz": 4.287, "gap_ev": {"r2scan": 3.968, "hse06": 4.938, "dielectric_dependent_pbe0": 5.534, "dielectric_dependent_pbe0_with_vibrations": 5.155}, "cations": {"La": {"anions_around": 6.31, "median_bond_angstrom": 2.451}, "Y": {"anions_around": 6.143, "median_bond_angstrom": 2.309}}, "largest_force_left_ev_angstrom": 0.053, "structure_from_learned_potential": {"lattice_angstrom": [[11.335, 0.0, 0.0], [0.0, 11.335, 0.0], [0.0, 0.0, 11.335]], "sites_fractional": [["O", 0.9556, 0.2978, 0.5606], ["O", 0.9427, 0.1561, 0.8081], ["Y", 0.8126, 0.5017, 0.9518], ["La", 0.2542, 0.0073, 0.6981], ["O", 0.6198, 0.0129, 0.9889], ["La", 0.4843, 0.7032, 0.2134], ["La", 0.7951, 0.6718, 0.684], ["La", 0.6228, 0.3758, 0.1674], ["O", 0.618, 0.3087, 0.5614], ["O", 0.171, 0.8939, 0.8463], ["O", 0.2009, 0.2633, 0.8441], ["Y", 0.6371, 0.3506, 0.7508], ["O", 0.4764, 0.2293, 0.118], ["La", 0.4571, 0.7176, 0.6702], ["La", 0.197, 0.016, 0.2045], ["La", 0.0245, 0.8248, 0.475], ["O", 0.0426, 0.9834, 0.3354], ["O", 0.1733, 0.3994, 0.4325], ["O", 0.1506, 0.8678, 0.0783], ["La", 0.9835, 0.822, 0.9524], ["La", 0.546, 0.0501, 0.1838], ["O", 0.3502, 0.6852, 0.0481], ["O", 0.9576, 0.2158, 0.3272], ["O", 0.8148, 0.4515, 0.7561], ["O", 0.9649, 0.3687, 0.9522], ["O", 0.8196, 0.4682, 0.1432], ["O", 0.3197, 0.6003, 0.7879], ["O", 0.8772, 0.8122, 0.1307], ["O", 0.4828, 0.7482, 0.445], ["La", 0.0978, 0.1135, 0.9327], ["O", 0.2176, 0.1901, 0.0835], ["O", 0.6041, 0.5717, 0.6918], ["O", 0.3862, 0.9185, 0.1617], ["O", 0.651, 0.8528, 0.2285], ["La", 0.5806, 0.4967, 0.4704], ["Y", 0.3803, 0.2334, 0.9505], ["O", 0.4942, 0.8086, 0.8618], ["O", 0.2917, 0.1216, 0.357], ["O", 0.7297, 0.1904, 0.2066], ["La", 0.135, 0.6873, 0.7403], ["Y", 0.3308, 0.8626, 0.9741], ["O", 0.8078, 0.0329, 0.469], ["O", 0.0118, 0.6124, 0.3131], ["La", 0.3546, 0.906, 0.4324], ["La", 0.1066, 0.1742, 0.4654], ["La", 0.3067, 0.3533, 0.2306], ["O", 0.3584, 0.4189, 0.031], ["O", 0.675, 0.1503, 0.7705], ["Y", 0.5562, 0.9897, 0.7895], ["La", 0.1651, 0.4536, 0.9493], ["La", 0.4672, 0.5566, 0.9261], ["O", 0.0724, 0.0108, 0.5903], ["La", 0.7872, 0.2462, 0.4438], ["La", 0.2551, 0.6065, 0.4455], ["La", 0.4566, 0.1893, 0.4868], ["O", 0.5311, 0.0289, 0.3902], ["O", 0.4457, 0.9769, 0.6222], ["La", 0.8706, 0.9991, 0.6889], ["O", 0.4927, 0.3426, 0.3474], ["La", 0.9665, 0.3268, 0.1608], ["La", 0.812, 0.6451, 0.2651], ["O", 0.6808, 0.86, 0.6727], ["Y", 0.969, 0.3393, 0.7496], ["La", 0.157, 0.6672, 0.1681], ["La", 0.8712, 0.0154, 0.2431], ["La", 0.6633, 0.8828, 0.4605], ["O", 0.3776, 0.0467, 0.8749], ["O", 0.4504, 0.3515, 0.8036], ["O", 0.8045, 0.4543, 0.417], ["La", 0.6928, 0.8147, 0.0034], ["O", 0.2112, 0.793, 0.3426], ["La", 0.773, 0.1486, 0.9551], ["O", 0.0656, 0.6301, 0.5523], ["O", 0.8166, 0.6857, 0.8878], ["O", 0.8337, 0.9538, 0.8917], ["O", 0.2622, 0.7976, 0.5992], ["La", 0.2892, 0.3878, 0.6763], ["O", 0.2811, 0.1956, 0.5979], ["O", 0.0783, 0.6391, 0.957], ["O", 0.616, 0.5633, 0.2847], ["O", 0.9583, 0.1135, 0.0817], ["O", 0.1075, 0.4712, 0.7374], ["O", 0.1317, 0.4442, 0.1504], ["O", 0.6172, 0.6251, 0.0497], ["Y", 0.9951, 0.4775, 0.4607], ["O", 0.3954, 0.5239, 0.5587], ["O", 0.3298, 0.5644, 0.2663], ["O", 0.6721, 0.3635, 0.9521], ["O", 0.8223, 0.7473, 0.4591], ["O", 0.9554, 0.8079, 0.6963]]}, "structure_after_r2scan": {"lattice_angstrom": [[11.245, -0.045, 0.003], [-0.045, 10.614, 0.011], [0.003, 0.011, 12.283]], "sites_fractional": [["O", 0.9244, 0.2986, 0.552], ["O", 0.0429, 0.1322, 0.7518], ["Y", 0.8585, 0.5019, 0.9352], ["La", 0.2255, 0.0268, 0.7169], ["O", 0.5982, 0.0617, 0.9702], ["La", 0.4326, 0.6986, 0.2067], ["La", 0.7754, 0.6747, 0.6986], ["La", 0.6319, 0.3764, 0.1945], ["O", 0.6311, 0.3033, 0.5556], ["O", 0.1935, 0.8399, 0.8304], ["O", 0.2434, 0.3111, 0.8854], ["Y", 0.6618, 0.3511, 0.7313], ["O", 0.4902, 0.2252, 0.1384], ["La", 0.4519, 0.7334, 0.6996], ["La", 0.2172, 0.0034, 0.2107], ["La", 0.9979, 0.8499, 0.4586], ["O", 0.0398, 0.8882, 0.2767], ["O", 0.0956, 0.41, 0.3953], ["O", 0.1349, 0.9525, 0.0396], ["La", 0.9986, 0.8283, 0.938], ["La", 0.5568, 0.0458, 0.2165], ["O", 0.2687, 0.6979, 0.07], ["O", 0.9637, 0.16, 0.3353], ["O", 0.8405, 0.4674, 0.736], ["O", 0.948, 0.32, 0.9019], ["O", 0.8183, 0.4714, 0.1133], ["O", 0.3452, 0.5799, 0.8202], ["O", 0.864, 0.8041, 0.089], ["O", 0.4983, 0.7335, 0.4938], ["La", 0.0979, 0.1674, 0.961], ["O", 0.2479, 0.1898, 0.0959], ["O", 0.585, 0.5508, 0.7101], ["O", 0.399, 0.9218, 0.1406], ["O", 0.7151, 0.8866, 0.2804], ["La", 0.5837, 0.5147, 0.4652], ["Y", 0.4087, 0.2245, 0.9734], ["O", 0.4929, 0.821, 0.8749], ["O", 0.279, 0.1596, 0.3493], ["O", 0.7293, 0.1744, 0.2161], ["La", 0.1173, 0.6732, 0.7167], ["Y", 0.3226, 0.8709, 0.9656], ["O", 0.8387, 0.9882, 0.5124], ["O", 0.953, 0.6132, 0.306], ["La", 0.3418, 0.8967, 0.4754], ["La", 0.1085, 0.2038, 0.4724], ["La", 0.316, 0.3404, 0.2241], ["O", 0.414, 0.4418, 0.0443], ["O", 0.7229, 0.1586, 0.7724], ["Y", 0.5387, 0.0415, 0.7893], ["La", 0.2141, 0.511, 0.9698], ["La", 0.5391, 0.5605, 0.9284], ["O", 0.1433, 0.9743, 0.5295], ["La", 0.7801, 0.2053, 0.437], ["La", 0.2388, 0.5606, 0.4682], ["La", 0.4443, 0.214, 0.4891], ["O", 0.5264, 0.0213, 0.4103], ["O", 0.422, 0.9704, 0.6518], ["La", 0.8594, 0.0117, 0.7111], ["O", 0.508, 0.3336, 0.344], ["La", 0.9609, 0.3531, 0.2169], ["La", 0.775, 0.6712, 0.2188], ["O", 0.6713, 0.879, 0.6975], ["Y", 0.9907, 0.3351, 0.7237], ["La", 0.126, 0.6682, 0.2171], ["La", 0.8881, 0.0057, 0.2004], ["La", 0.6636, 0.8652, 0.4731], ["O", 0.3499, 0.054, 0.8791], ["O", 0.4897, 0.2565, 0.7924], ["O", 0.7899, 0.4022, 0.3553], ["La", 0.6815, 0.8497, 0.9709], ["O", 0.2648, 0.7977, 0.3267], ["La", 0.772, 0.1899, 0.9666], ["O", 0.0419, 0.6533, 0.5306], ["O", 0.7478, 0.6674, 0.8877], ["O", 0.8562, 0.991, 0.9141], ["O", 0.2745, 0.7335, 0.5992], ["La", 0.3327, 0.3829, 0.7175], ["O", 0.2722, 0.2063, 0.6018], ["O", 0.0307, 0.6093, 0.905], ["O", 0.5936, 0.5817, 0.2845], ["O", 0.9518, 0.176, 0.0949], ["O", 0.1377, 0.4547, 0.6737], ["O", 0.1253, 0.455, 0.1384], ["O", 0.5918, 0.6914, 0.0776], ["Y", 0.924, 0.5065, 0.4611], ["O", 0.3913, 0.4443, 0.5347], ["O", 0.3034, 0.5509, 0.2868], ["O", 0.6786, 0.3904, 0.9208], ["O", 0.7683, 0.6548, 0.497], ["O", 0.9463, 0.8106, 0.7317]]}, "run_times": ["r²SCAN and HSE06 on the channel in our DFT code, 2 runs (3 to 12 atoms): 8 to 30 s each on 16 vCPUs (AMD EPYC, Intel Xeon).", "melt, quench and vibrations of the glass with PET-MAD, 6 runs (90 atoms): 1,531 to 1,682 s each on 4 vCPUs (AMD EPYC).", "r²SCAN relaxation of the glass in our DFT code, 6 runs (90 atoms): 115 to 492 s each on 16 vCPUs (AMD EPYC).", "levels of the glass in our DFT code, once with HSE06 and twice with dielectric-dependent PBE0, 6 runs (90 atoms): 257 to 524 s each on 16 vCPUs (AMD EPYC, Intel Xeon).", "melt and quench of the film with PET-MAD, 16 runs (112 atoms): 1,312 to 1,996 s each on 4 vCPUs (AMD EPYC).", "relaxation of the sheet on the film with PET-MAD and D3, 16 runs (148 atoms): 365 to 555 s each on 4 vCPUs (AMD EPYC).", "r²SCAN+rVV10 relaxation of the stack in our DFT code, 16 runs (148 atoms): 80 to 166 s each on 16 vCPUs (AMD EPYC, Intel Xeon)."]}